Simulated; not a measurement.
{"material": "amorphous Nb₀.₉Sc₀.₁O₂.₄ on 4H-SiC", "family": "amorphous insulators on GaN and silicon carbide", "design": {"channel": "4H-SiC", "host": "Nb", "guest": "Sc", "share": 0.1, "nitrogen": 0}, "what": "one periodic stack of amorphous Nb₀.₉Sc₀.₁O₂.₄ and 4H-SiC(0001), with two interfaces", "formula": "Nb25Sc3C120H24O79Si120", "method": "Quenched from the melt with the learned potential PET-MAD, and partly relaxed in r²SCAN with the channel's inner planes held. The barriers use this stack's line-up, HSE06 edges for the channel, and dielectric-dependent PBE0 edges for the vibrating glass. The channel is two mirrored halves, whose backs are capped with hydrogen and face each other across a gap.", "check_against_measurements": {"summary": "Barriers for holes were compared with 18 photoemission values from three groups, mostly of simple oxides on GaN. A change of insulator within one group's values was 0.63 eV off, against 1.03 eV for predicting no change, but among the metal oxides alone it was hardly better than predicting no change. Barriers for electrons failed the same check (1.6 eV off, no better than no change), and oxynitrides, the interface's own dipole and the other properties are unchecked.", "properties": {"barrier for holes": {"bar": "missed, with an error in a change of 0.63 eV, where 0.5 was allowed and predicting no change gives 1.03", "least_change_taken_as_resolved": "0.65 eV"}}, "failed": {"barrier for electrons": "an error in a change of 1.63 eV, against a bar of 0.50 and 1.60 for predicting no change"}}, "known_limit": "Against 12 measured cases on GaN and SiC, ten of this method's conduction edges were within about 0.8 eV, as often high as low. MgO's was about 3 eV too low, and that of an oxide of Al and Ti 1.5 eV too high. So a change in the barrier for electrons between insulators was no better than predicting none.", "caveats": ["By our own rule, a cell is partly crystallised if its cations' strongest Bragg peak is over half a perfect crystal's. Glassy ones have 0.15 to 0.4 of it, and some lie between.", "The hybrid's gaps of these glasses can miss those of real films by about 2 eV either way. Silica's is 9.9 eV against a measured 8.9 (Afanas'ev and Stesmans, 2000), and MgO's barriers on GaN are 2.3 eV for holes and 0.1 for electrons, against a measured 1.2 and 2.8 (Supardan and colleagues, 2019)."], "quench_ps": 14.1, "partly_crystallised": false, "strongest_bragg_peak_of_the_cations": 0.311, "barriers_ev": {"electrons": -0.283, "holes": 2.573}, "r2scan_gap_at_one_k_point_ev": 1.152, "largest_force_left_ev_angstrom": 0.122, "structure_from_learned_potential": {"lattice_angstrom": [[9.228, 5.328, 0.0], [-9.228, 5.328, 0.0], [0.0, 0.0, 48.389]], "sites_fractional": [["Si", 0.9987, 0.5026, 0.5659], ["Si", 0.1693, 0.841, 0.5673], ["Si", 0.9979, 0.0027, 0.5664], ["Si", 0.1671, 0.3405, 0.5662], ["Si", 0.3359, 0.6725, 0.5661], ["Si", 0.3337, 0.1695, 0.5665], ["Si", 0.4973, 0.5036, 0.5663], ["Si", 0.6676, 0.8395, 0.5663], ["Si", 0.499, 0.0038, 0.5664], ["Si", 0.6702, 0.3438, 0.5687], ["Si", 0.8336, 0.6699, 0.5665], ["Si", 0.8363, 0.1716, 0.5668], ["C", 0.1674, 0.6714, 0.5543], ["C", 0.3344, 0.0042, 0.5528], ["C", 0.1662, 0.1708, 0.5542], ["C", 0.3328, 0.5047, 0.5526], ["C", 0.5014, 0.8383, 0.5531], ["C", 0.5009, 0.3375, 0.5542], ["C", 0.6664, 0.6709, 0.554], ["C", 0.8333, 0.0041, 0.553], ["C", 0.6681, 0.1726, 0.5551], ["C", 0.8343, 0.5048, 0.5529], ["C", 0.0009, 0.8373, 0.5539], ["C", 1.0, 0.3367, 0.5529], ["Si", 0.1667, 0.6676, 0.5148], ["Si", 0.3335, 0.0006, 0.5143], ["Si", 0.1665, 0.1673, 0.5148], ["Si", 0.3331, 0.5007, 0.5142], ["Si", 0.5002, 0.8341, 0.5143], ["Si", 0.5004, 0.3339, 0.5149], ["Si", 0.6665, 0.6673, 0.5147], ["Si", 0.8332, 0.0007, 0.5143], ["Si", 0.6669, 0.1681, 0.5152], ["Si", 0.8332, 0.5005, 0.5144], ["Si", 0.0003, 0.8339, 0.5147], ["Si", 0.9998, 0.3336, 0.5142], ["C", 0.1667, 0.5, 0.5014], ["C", 0.3333, 0.8333, 0.5014], ["C", 0.1667, 1.0, 0.5014], ["C", 0.3333, 0.3333, 0.5014], ["C", 0.5, 0.6667, 0.5014], ["C", 0.5, 0.1667, 0.5014], ["C", 0.6667, 0.5, 0.5014], ["C", 0.8333, 0.8333, 0.5014], ["C", 0.6667, 1.0, 0.5014], ["C", 0.8333, 0.3333, 0.5014], ["C", 0.0, 0.6667, 0.5014], ["C", 0.0, 0.1667, 0.5014], ["Si", 0.1667, 0.5, 0.4623], ["Si", 0.3333, 0.8333, 0.4623], ["Si", 0.1667, 1.0, 0.4623], ["Si", 0.3333, 0.3333, 0.4623], ["Si", 0.5, 0.6667, 0.4623], ["Si", 0.5, 0.1667, 0.4623], ["Si", 0.6667, 0.5, 0.4623], ["Si", 0.8333, 0.8333, 0.4623], ["Si", 0.6667, 1.0, 0.4623], ["Si", 0.8333, 0.3333, 0.4623], ["Si", 0.0, 0.6667, 0.4623], ["Si", 0.0, 0.1667, 0.4623], ["C", 0.1667, 0.6667, 0.4492], ["C", 0.3333, 0.0, 0.4492], ["C", 0.1667, 0.1667, 0.4492], ["C", 0.3333, 0.5, 0.4492], ["C", 0.5, 0.8333, 0.4492], ["C", 0.5, 0.3333, 0.4492], ["C", 0.6667, 0.6667, 0.4492], ["C", 0.8333, 0.0, 0.4492], ["C", 0.6667, 0.1667, 0.4492], ["C", 0.8333, 0.5, 0.4492], ["C", 0.0, 0.8333, 0.4492], ["C", 0.0, 0.3333, 0.4492], ["Si", 0.1667, 0.6667, 0.4102], ["Si", 0.3333, 0.0, 0.4102], ["Si", 0.1667, 0.1667, 0.4102], ["Si", 0.3333, 0.5, 0.4102], ["Si", 0.5, 0.8333, 0.4102], ["Si", 0.5, 0.3333, 0.4102], ["Si", 0.6667, 0.6667, 0.4102], ["Si", 0.8333, 0.0, 0.4102], ["Si", 0.6667, 0.1667, 0.4102], ["Si", 0.8333, 0.5, 0.4102], ["Si", 0.0, 0.8333, 0.4102], ["Si", 0.0, 0.3333, 0.4102], ["C", 1.0, 0.5, 0.3973], ["C", 0.1667, 0.8333, 0.3973], ["C", 0.0, 0.0, 0.3973], ["C", 0.1667, 0.3333, 0.3973], ["C", 0.3333, 0.6667, 0.3973], ["C", 0.3333, 0.1667, 0.3973], ["C", 0.5, 0.5, 0.3973], ["C", 0.6667, 0.8333, 0.3973], ["C", 0.5, 1.0, 0.3973], ["C", 0.6667, 0.3333, 0.3973], ["C", 0.8333, 0.6667, 0.3973], ["C", 0.8333, 0.1667, 0.3973], ["Si", 1.0, 0.5, 0.3582], ["Si", 0.1667, 0.8333, 0.3582], ["Si", 0.0, 0.0, 0.3582], ["Si", 0.1667, 0.3333, 0.3582], ["Si", 0.3333, 0.6667, 0.3582], ["Si", 0.3333, 0.1667, 0.3582], ["Si", 0.5, 0.5, 0.3582], ["Si", 0.6667, 0.8333, 0.3582], ["Si", 0.5, 1.0, 0.3582], ["Si", 0.6667, 0.3333, 0.3582], ["Si", 0.8333, 0.6667, 0.3582], ["Si", 0.8333, 0.1667, 0.3582], ["C", 0.1667, 0.6667, 0.3452], ["C", 0.3333, 0.0, 0.3452], ["C", 0.1667, 0.1667, 0.3452], ["C", 0.3333, 0.5, 0.3452], ["C", 0.5, 0.8333, 0.3452], ["C", 0.5, 0.3333, 0.3452], ["C", 0.6667, 0.6667, 0.3452], ["C", 0.8333, 0.0, 0.3452], ["C", 0.6667, 0.1667, 0.3452], ["C", 0.8333, 0.5, 0.3452], ["C", 0.0, 0.8333, 0.3452], ["C", 0.0, 0.3333, 0.3452], ["H", 0.1667, 0.6667, 0.3231], ["H", 0.3333, 0.0, 0.3231], ["H", 0.1667, 0.1667, 0.3231], ["H", 0.3333, 0.5, 0.3231], ["H", 0.5, 0.8333, 0.3231], ["H", 0.5, 0.3333, 0.3231], ["H", 0.6667, 0.6667, 0.3231], ["H", 0.8333, 0.0, 0.3231], ["H", 0.6667, 0.1667, 0.3231], ["H", 0.8333, 0.5, 0.3231], ["H", 0.0, 0.8333, 0.3231], ["H", 0.0, 0.3333, 0.3231], ["Si", 0.003, 0.5038, 0.0001], ["Si", 0.1696, 0.8341, 0.9999], ["Si", 0.0042, 0.0001, 0.0005], ["Si", 0.168, 0.3327, 0.9999], ["Si", 0.3287, 0.663, 0.0017], ["Si", 0.3361, 0.1723, 0.9991], ["Si", 0.4993, 0.5034, 0.998], ["Si", 0.6609, 0.8306, 0.9983], ["Si", 0.504, 0.0067, 0.9991], ["Si", 0.6707, 0.3379, 0.0004], ["Si", 0.8357, 0.6681, 0.0001], ["Si", 0.8376, 0.1705, 0.0018], ["C", 0.1664, 0.6685, 0.014], ["C", 0.3359, 0.0032, 0.0118], ["C", 0.1676, 0.1668, 0.0135], ["C", 0.3343, 0.4995, 0.0135], ["C", 0.4982, 0.8356, 0.0122], ["C", 0.5034, 0.3385, 0.0122], ["C", 0.6673, 0.6684, 0.0119], ["C", 0.8328, 0.9985, 0.0116], ["C", 0.6692, 0.1698, 0.0134], ["C", 0.836, 0.5025, 0.0133], ["C", 0.0025, 0.8335, 0.0131], ["C", 0.003, 0.3369, 0.0131], ["Si", 0.1663, 0.667, 0.0524], ["Si", 0.3338, 0.0006, 0.0514], ["Si", 0.167, 0.1667, 0.052], ["Si", 0.3338, 0.4995, 0.052], ["Si", 0.4999, 0.8341, 0.0516], ["Si", 0.5005, 0.3347, 0.0515], ["Si", 0.6664, 0.6667, 0.0514], ["Si", 0.833, 0.9991, 0.0516], ["Si", 0.6667, 0.1672, 0.0522], ["Si", 0.8337, 0.5004, 0.0521], ["Si", 0.0006, 0.8333, 0.052], ["Si", 0.0008, 0.3343, 0.0521], ["C", 0.1667, 0.5, 0.0649], ["C", 0.3333, 0.8333, 0.0649], ["C", 0.1667, 1.0, 0.0649], ["C", 0.3333, 0.3333, 0.0649], ["C", 0.5, 0.6667, 0.0649], ["C", 0.5, 0.1667, 0.0649], ["C", 0.6667, 0.5, 0.0649], ["C", 0.8333, 0.8333, 0.0649], ["C", 0.6667, 1.0, 0.0649], ["C", 0.8333, 0.3333, 0.0649], ["C", 0.0, 0.6667, 0.0649], ["C", 0.0, 0.1667, 0.0649], ["Si", 0.1667, 0.5, 0.1041], ["Si", 0.3333, 0.8333, 0.1041], ["Si", 0.1667, 1.0, 0.1041], ["Si", 0.3333, 0.3333, 0.1041], ["Si", 0.5, 0.6667, 0.1041], ["Si", 0.5, 0.1667, 0.1041], ["Si", 0.6667, 0.5, 0.1041], ["Si", 0.8333, 0.8333, 0.1041], ["Si", 0.6667, 1.0, 0.1041], ["Si", 0.8333, 0.3333, 0.1041], ["Si", 0.0, 0.6667, 0.1041], ["Si", 0.0, 0.1667, 0.1041], ["C", 0.1667, 0.6667, 0.1171], ["C", 0.3333, 0.0, 0.1171], ["C", 0.1667, 0.1667, 0.1171], ["C", 0.3333, 0.5, 0.1171], ["C", 0.5, 0.8333, 0.1171], ["C", 0.5, 0.3333, 0.1171], ["C", 0.6667, 0.6667, 0.1171], ["C", 0.8333, 0.0, 0.1171], ["C", 0.6667, 0.1667, 0.1171], ["C", 0.8333, 0.5, 0.1171], ["C", 0.0, 0.8333, 0.1171], ["C", 0.0, 0.3333, 0.1171], ["Si", 0.1667, 0.6667, 0.1561], ["Si", 0.3333, 0.0, 0.1561], ["Si", 0.1667, 0.1667, 0.1561], ["Si", 0.3333, 0.5, 0.1561], ["Si", 0.5, 0.8333, 0.1561], ["Si", 0.5, 0.3333, 0.1561], ["Si", 0.6667, 0.6667, 0.1561], ["Si", 0.8333, 0.0, 0.1561], ["Si", 0.6667, 0.1667, 0.1561], ["Si", 0.8333, 0.5, 0.1561], ["Si", 0.0, 0.8333, 0.1561], ["Si", 0.0, 0.3333, 0.1561], ["C", 1.0, 0.5, 0.169], ["C", 0.1667, 0.8333, 0.169], ["C", 0.0, 0.0, 0.169], ["C", 0.1667, 0.3333, 0.169], ["C", 0.3333, 0.6667, 0.169], ["C", 0.3333, 0.1667, 0.169], ["C", 0.5, 0.5, 0.169], ["C", 0.6667, 0.8333, 0.169], ["C", 0.5, 1.0, 0.169], ["C", 0.6667, 0.3333, 0.169], ["C", 0.8333, 0.6667, 0.169], ["C", 0.8333, 0.1667, 0.169], ["Si", 1.0, 0.5, 0.2081], ["Si", 0.1667, 0.8333, 0.2081], ["Si", 0.0, 0.0, 0.2081], ["Si", 0.1667, 0.3333, 0.2081], ["Si", 0.3333, 0.6667, 0.2081], ["Si", 0.3333, 0.1667, 0.2081], ["Si", 0.5, 0.5, 0.2081], ["Si", 0.6667, 0.8333, 0.2081], ["Si", 0.5, 1.0, 0.2081], ["Si", 0.6667, 0.3333, 0.2081], ["Si", 0.8333, 0.6667, 0.2081], ["Si", 0.8333, 0.1667, 0.2081], ["C", 0.1667, 0.6667, 0.2212], ["C", 0.3333, 0.0, 0.2212], ["C", 0.1667, 0.1667, 0.2212], ["C", 0.3333, 0.5, 0.2212], ["C", 0.5, 0.8333, 0.2212], ["C", 0.5, 0.3333, 0.2212], ["C", 0.6667, 0.6667, 0.2212], ["C", 0.8333, 0.0, 0.2212], ["C", 0.6667, 0.1667, 0.2212], ["C", 0.8333, 0.5, 0.2212], ["C", 0.0, 0.8333, 0.2212], ["C", 0.0, 0.3333, 0.2212], ["H", 0.1667, 0.6667, 0.2433], ["H", 0.3333, 0.0, 0.2433], ["H", 0.1667, 0.1667, 0.2433], ["H", 0.3333, 0.5, 0.2433], ["H", 0.5, 0.8333, 0.2433], ["H", 0.5, 0.3333, 0.2433], ["H", 0.6667, 0.6667, 0.2433], ["H", 0.8333, 0.0, 0.2433], ["H", 0.6667, 0.1667, 0.2433], ["H", 0.8333, 0.5, 0.2433], ["H", 0.0, 0.8333, 0.2433], ["H", 0.0, 0.3333, 0.2433], ["O", 0.1971, 0.6227, 0.8181], ["Sc", 0.6817, 0.9274, 0.73], ["Nb", 0.2041, 0.4247, 0.8861], ["Nb", 0.9876, 0.0657, 0.6864], ["O", 0.8705, 0.6515, 0.6971], ["Nb", 0.668, 0.0737, 0.8062], ["O", 0.1655, 0.3225, 0.9668], ["O", 0.5206, 0.1456, 0.8116], ["O", 0.1599, 0.4801, 0.6447], ["O", 0.6616, 0.0452, 0.7704], ["O", 0.0257, 0.4304, 0.8633], ["O", 0.0208, 0.9381, 0.7043], ["O", 0.1701, 0.9937, 0.6541], ["O", 0.9877, 0.4882, 0.5996], ["O", 0.4608, 0.6756, 0.6461], ["O", 0.9759, 0.9218, 0.8301], ["O", 0.3272, 0.1558, 0.6], ["O", 0.4757, 0.5042, 0.5996], ["O", 0.7851, 0.3317, 0.9209], ["Nb", 0.7682, 0.686, 0.7659], ["O", 0.1954, 0.8071, 0.7077], ["O", 0.4922, 0.5171, 0.9642], ["O", 0.017, 0.6863, 0.9237], ["O", 0.3616, 0.8857, 0.6472], ["Nb", 0.8944, 0.0454, 0.9026], ["O", 0.9756, 0.9966, 0.6001], ["Nb", 0.339, 0.501, 0.6264], ["Nb", 0.9853, 0.3549, 0.6284], ["O", 0.9525, 0.6175, 0.8271], ["O", 0.1819, 0.2196, 0.69], ["O", 0.0121, 0.518, 0.9661], ["O", 0.7949, 0.321, 0.8143], ["Nb", 0.4911, 0.8494, 0.6285], ["O", 0.8806, 0.9099, 0.6565], ["O", 0.6856, 0.3722, 0.6016], ["O", 0.463, 0.3202, 0.7905], ["Nb", 0.4961, 0.6707, 0.9377], ["Nb", 0.0536, 0.8855, 0.9382], ["O", 0.6308, 0.8141, 0.9647], ["O", 0.7138, 0.8205, 0.7618], ["O", 0.965, 0.1755, 0.648], ["Sc", 0.0526, 0.7997, 0.6788], ["O", 0.843, 0.6639, 0.9662], ["Nb", 0.3697, 0.2531, 0.677], ["Nb", 0.3488, 0.7486, 0.8426], ["O", 0.6859, 0.559, 0.6547], ["O", 0.3434, 0.3655, 0.648], ["Nb", 0.0064, 0.4574, 0.8277], ["O", 0.9061, 0.0601, 0.8657], ["Nb", 0.7011, 0.1652, 0.9429], ["O", 0.6904, 0.3432, 0.9663], ["O", 0.1683, 0.3621, 0.5999], ["O", 0.7061, 0.5743, 0.7979], ["Nb", 0.8141, 0.5148, 0.9372], ["Nb", 0.3444, 0.9614, 0.7244], ["Nb", 0.8432, 0.9974, 0.6271], ["O", 0.361, 0.7389, 0.9229], ["Sc", 0.252, 0.2584, 0.9393], ["O", 0.2848, 0.831, 0.864], ["Nb", 0.8079, 0.5349, 0.6301], ["O", 0.4475, 0.1845, 0.6499], ["O", 0.3068, 0.6442, 0.9683], ["O", 0.8571, 0.0773, 0.7096], ["O", 0.5048, 0.4132, 0.6961], ["O", 0.1841, 0.8636, 0.6006], ["O", 0.9063, 0.8848, 0.9144], ["O", 0.7258, 0.0513, 0.9162], ["O", 0.333, 0.591, 0.866], ["O", 0.3152, 0.0334, 0.7601], ["O", 0.353, 0.6811, 0.6], ["Nb", 0.6837, 0.6056, 0.6951], ["O", 0.6621, 0.7616, 0.7037], ["O", 0.1146, 0.4936, 0.9142], ["O", 0.9796, 0.6687, 0.6456], ["O", 0.6662, 0.9771, 0.6448], ["O", 0.6079, 0.732, 0.9097], ["O", 0.8492, 0.3796, 0.6462], ["O", 0.5972, 0.3985, 0.8467], ["O", 0.1689, 0.8258, 0.9654], ["O", 0.4854, 0.9908, 0.6003], ["O", 0.8394, 0.1782, 0.9673], ["O", 0.0577, 0.3224, 0.814], ["O", 0.4979, 0.9305, 0.7235], ["Nb", 0.0331, 0.8067, 0.8132], ["Nb", 0.6374, 0.3791, 0.8137], ["O", 0.672, 0.86, 0.6004], ["O", 0.8394, 0.0764, 0.816], ["O", 0.1965, 0.0367, 0.9222], ["O", 0.6896, 0.5268, 0.9176], ["Nb", 0.0351, 0.1457, 0.8309], ["Nb", 0.3386, 0.1197, 0.7944], ["Nb", 0.304, 0.0153, 0.628], ["O", 0.527, 0.8947, 0.8241], ["O", 0.1833, 0.1463, 0.8071], ["O", 0.3382, 0.4456, 0.9137], ["O", 0.8295, 0.6649, 0.6], ["Nb", 0.1744, 0.6452, 0.9383], ["O", 0.2336, 0.9189, 0.8124], ["O", 0.8558, 0.1756, 0.6009], ["O", 0.0635, 0.2106, 0.9119], ["O", 0.532, 0.0383, 0.965], ["O", 0.9731, 0.7846, 0.7755], ["O", 0.3825, 0.1175, 0.7035], ["O", 0.1669, 0.2755, 0.8596], ["O", 0.3408, 0.1884, 0.9662], ["O", 0.6909, 0.5621, 0.7372], ["O", 0.0153, 0.9891, 0.9667]]}, "structure_after_r2scan": {"lattice_angstrom": [[9.228, 5.328, 0.0], [-9.228, 5.328, 0.0], [0.0, 0.0, 48.389]], "sites_fractional": [["Si", 0.9964, 0.4971, 0.566], ["Si", 0.1661, 0.8345, 0.5664], ["Si", 0.9957, 0.9976, 0.5662], ["Si", 0.1657, 0.3355, 0.5661], ["Si", 0.3343, 0.6668, 0.5661], ["Si", 0.3317, 0.1638, 0.5665], ["Si", 0.4952, 0.4979, 0.5662], ["Si", 0.6655, 0.8347, 0.5659], ["Si", 0.4963, 0.9978, 0.5665], ["Si", 0.6678, 0.337, 0.5678], ["Si", 0.8313, 0.6644, 0.5661], ["Si", 0.8348, 0.1665, 0.5665], ["C", 0.1655, 0.6659, 0.5544], ["C", 0.3325, 0.9993, 0.5527], ["C", 0.1648, 0.1663, 0.5544], ["C", 0.3314, 0.5, 0.5527], ["C", 0.4993, 0.8336, 0.5531], ["C", 0.4987, 0.3323, 0.5542], ["C", 0.6643, 0.6662, 0.5541], ["C", 0.8316, 0.9998, 0.5529], ["C", 0.666, 0.1669, 0.5552], ["C", 0.8328, 0.4999, 0.5528], ["C", 0.9984, 0.8326, 0.5537], ["C", 0.9988, 0.3324, 0.553], ["Si", 0.1664, 0.6665, 0.5147], ["Si", 0.3333, 0.9999, 0.5142], ["Si", 0.1663, 0.1666, 0.5147], ["Si", 0.3328, 0.4999, 0.5141], ["Si", 0.4998, 0.8334, 0.5143], ["Si", 0.4999, 0.333, 0.5148], ["Si", 0.666, 0.6665, 0.5146], ["Si", 0.8329, 0.0, 0.5142], ["Si", 0.6665, 0.1668, 0.5151], ["Si", 0.8331, 0.4998, 0.5143], ["Si", 0.9998, 0.8331, 0.5145], ["Si", 0.9996, 0.333, 0.5142], ["C", 0.1667, 0.5, 0.5014], ["C", 0.3333, 0.8333, 0.5014], ["C", 0.1667, 1.0, 0.5014], ["C", 0.3333, 0.3333, 0.5014], ["C", 0.5, 0.6667, 0.5014], ["C", 0.5, 0.1667, 0.5014], ["C", 0.6667, 0.5, 0.5014], ["C", 0.8333, 0.8333, 0.5014], ["C", 0.6667, 1.0, 0.5014], ["C", 0.8333, 0.3333, 0.5014], ["C", 0.0, 0.6667, 0.5014], ["C", 0.0, 0.1667, 0.5014], ["Si", 0.1667, 0.5, 0.4623], ["Si", 0.3333, 0.8333, 0.4623], ["Si", 0.1667, 1.0, 0.4623], ["Si", 0.3333, 0.3333, 0.4623], ["Si", 0.5, 0.6667, 0.4623], ["Si", 0.5, 0.1667, 0.4623], ["Si", 0.6667, 0.5, 0.4623], ["Si", 0.8333, 0.8333, 0.4623], ["Si", 0.6667, 1.0, 0.4623], ["Si", 0.8333, 0.3333, 0.4623], ["Si", 0.0, 0.6667, 0.4623], ["Si", 0.0, 0.1667, 0.4623], ["C", 0.1667, 0.6667, 0.4492], ["C", 0.3333, 0.0, 0.4492], ["C", 0.1667, 0.1667, 0.4492], ["C", 0.3333, 0.5, 0.4492], ["C", 0.5, 0.8333, 0.4492], ["C", 0.5, 0.3333, 0.4492], ["C", 0.6667, 0.6667, 0.4492], ["C", 0.8333, 0.0, 0.4492], ["C", 0.6667, 0.1667, 0.4492], ["C", 0.8333, 0.5, 0.4492], ["C", 0.0, 0.8333, 0.4492], ["C", 0.0, 0.3333, 0.4492], ["Si", 0.1667, 0.6667, 0.4102], ["Si", 0.3333, 0.0, 0.4102], ["Si", 0.1667, 0.1667, 0.4102], ["Si", 0.3333, 0.5, 0.4102], ["Si", 0.5, 0.8333, 0.4102], ["Si", 0.5, 0.3333, 0.4102], ["Si", 0.6667, 0.6667, 0.4102], ["Si", 0.8333, 0.0, 0.4102], ["Si", 0.6667, 0.1667, 0.4102], ["Si", 0.8333, 0.5, 0.4102], ["Si", 0.0, 0.8333, 0.4102], ["Si", 0.0, 0.3333, 0.4102], ["C", 1.0, 0.5, 0.3973], ["C", 0.1667, 0.8333, 0.3973], ["C", 0.0, 0.0, 0.3973], ["C", 0.1667, 0.3333, 0.3973], ["C", 0.3333, 0.6667, 0.3973], ["C", 0.3333, 0.1667, 0.3973], ["C", 0.5, 0.5, 0.3973], ["C", 0.6667, 0.8333, 0.3973], ["C", 0.5, 1.0, 0.3973], ["C", 0.6667, 0.3333, 0.3973], ["C", 0.8333, 0.6667, 0.3973], ["C", 0.8333, 0.1667, 0.3973], ["Si", 1.0, 0.5, 0.3582], ["Si", 0.1667, 0.8333, 0.3582], ["Si", 0.0, 0.0, 0.3582], ["Si", 0.1667, 0.3333, 0.3582], ["Si", 0.3333, 0.6667, 0.3582], ["Si", 0.3333, 0.1667, 0.3582], ["Si", 0.5, 0.5, 0.3582], ["Si", 0.6667, 0.8333, 0.3582], ["Si", 0.5, 1.0, 0.3582], ["Si", 0.6667, 0.3333, 0.3582], ["Si", 0.8333, 0.6667, 0.3582], ["Si", 0.8333, 0.1667, 0.3582], ["C", 0.1667, 0.6667, 0.3452], ["C", 0.3333, 0.0, 0.3452], ["C", 0.1667, 0.1667, 0.3452], ["C", 0.3333, 0.5, 0.3452], ["C", 0.5, 0.8333, 0.3452], ["C", 0.5, 0.3333, 0.3452], ["C", 0.6667, 0.6667, 0.3452], ["C", 0.8333, 0.0, 0.3452], ["C", 0.6667, 0.1667, 0.3452], ["C", 0.8333, 0.5, 0.3452], ["C", 0.0, 0.8333, 0.3452], ["C", 0.0, 0.3333, 0.3452], ["H", 0.1667, 0.6667, 0.3231], ["H", 0.3333, 0.0, 0.3231], ["H", 0.1667, 0.1667, 0.3231], ["H", 0.3333, 0.5, 0.3231], ["H", 0.5, 0.8333, 0.3231], ["H", 0.5, 0.3333, 0.3231], ["H", 0.6667, 0.6667, 0.3231], ["H", 0.8333, 0.0, 0.3231], ["H", 0.6667, 0.1667, 0.3231], ["H", 0.8333, 0.5, 0.3231], ["H", 0.0, 0.8333, 0.3231], ["H", 0.0, 0.3333, 0.3231], ["Si", 0.0038, 0.4999, 0.0007], ["Si", 0.1694, 0.8321, 0.0007], ["Si", 0.0051, 0.9982, 0.9996], ["Si", 0.1674, 0.3317, 0.9994], ["Si", 0.3306, 0.6643, 0.0014], ["Si", 0.3349, 0.1696, 0.9989], ["Si", 0.4999, 0.5036, 0.9985], ["Si", 0.6638, 0.8334, 0.0001], ["Si", 0.5026, 0.0051, 0.9996], ["Si", 0.67, 0.3359, 0.0004], ["Si", 0.837, 0.6658, 0.9999], ["Si", 0.8366, 0.1687, 0.0013], ["C", 0.1672, 0.6663, 0.0139], ["C", 0.3354, 0.0021, 0.0122], ["C", 0.1672, 0.1659, 0.013], ["C", 0.3339, 0.4991, 0.013], ["C", 0.4989, 0.8351, 0.0128], ["C", 0.5027, 0.3372, 0.0117], ["C", 0.6689, 0.668, 0.0119], ["C", 0.8353, 0.999, 0.0116], ["C", 0.6691, 0.1686, 0.0134], ["C", 0.8363, 0.5005, 0.0131], ["C", 0.0017, 0.8322, 0.013], ["C", 0.0023, 0.3335, 0.0132], ["Si", 0.1666, 0.6664, 0.0525], ["Si", 0.3337, 0.0004, 0.0516], ["Si", 0.1666, 0.1663, 0.0518], ["Si", 0.3334, 0.4992, 0.0519], ["Si", 0.4994, 0.8338, 0.052], ["Si", 0.5002, 0.3344, 0.0514], ["Si", 0.6668, 0.6665, 0.0516], ["Si", 0.8339, 0.9996, 0.0517], ["Si", 0.6668, 0.1671, 0.0522], ["Si", 0.8339, 0.5, 0.0521], ["Si", 0.0003, 0.8332, 0.052], ["Si", 0.0005, 0.3334, 0.0522], ["C", 0.1667, 0.5, 0.0649], ["C", 0.3333, 0.8333, 0.0649], ["C", 0.1667, 1.0, 0.0649], ["C", 0.3333, 0.3333, 0.0649], ["C", 0.5, 0.6667, 0.0649], ["C", 0.5, 0.1667, 0.0649], ["C", 0.6667, 0.5, 0.0649], ["C", 0.8333, 0.8333, 0.0649], ["C", 0.6667, 1.0, 0.0649], ["C", 0.8333, 0.3333, 0.0649], ["C", 0.0, 0.6667, 0.0649], ["C", 0.0, 0.1667, 0.0649], ["Si", 0.1667, 0.5, 0.1041], ["Si", 0.3333, 0.8333, 0.1041], ["Si", 0.1667, 1.0, 0.1041], ["Si", 0.3333, 0.3333, 0.1041], ["Si", 0.5, 0.6667, 0.1041], ["Si", 0.5, 0.1667, 0.1041], ["Si", 0.6667, 0.5, 0.1041], ["Si", 0.8333, 0.8333, 0.1041], ["Si", 0.6667, 1.0, 0.1041], ["Si", 0.8333, 0.3333, 0.1041], ["Si", 0.0, 0.6667, 0.1041], ["Si", 0.0, 0.1667, 0.1041], ["C", 0.1667, 0.6667, 0.1171], ["C", 0.3333, 0.0, 0.1171], ["C", 0.1667, 0.1667, 0.1171], ["C", 0.3333, 0.5, 0.1171], ["C", 0.5, 0.8333, 0.1171], ["C", 0.5, 0.3333, 0.1171], ["C", 0.6667, 0.6667, 0.1171], ["C", 0.8333, 0.0, 0.1171], ["C", 0.6667, 0.1667, 0.1171], ["C", 0.8333, 0.5, 0.1171], ["C", 0.0, 0.8333, 0.1171], ["C", 0.0, 0.3333, 0.1171], ["Si", 0.1667, 0.6667, 0.1561], ["Si", 0.3333, 0.0, 0.1561], ["Si", 0.1667, 0.1667, 0.1561], ["Si", 0.3333, 0.5, 0.1561], ["Si", 0.5, 0.8333, 0.1561], ["Si", 0.5, 0.3333, 0.1561], ["Si", 0.6667, 0.6667, 0.1561], ["Si", 0.8333, 0.0, 0.1561], ["Si", 0.6667, 0.1667, 0.1561], ["Si", 0.8333, 0.5, 0.1561], ["Si", 0.0, 0.8333, 0.1561], ["Si", 0.0, 0.3333, 0.1561], ["C", 1.0, 0.5, 0.169], ["C", 0.1667, 0.8333, 0.169], ["C", 0.0, 0.0, 0.169], ["C", 0.1667, 0.3333, 0.169], ["C", 0.3333, 0.6667, 0.169], ["C", 0.3333, 0.1667, 0.169], ["C", 0.5, 0.5, 0.169], ["C", 0.6667, 0.8333, 0.169], ["C", 0.5, 1.0, 0.169], ["C", 0.6667, 0.3333, 0.169], ["C", 0.8333, 0.6667, 0.169], ["C", 0.8333, 0.1667, 0.169], ["Si", 1.0, 0.5, 0.2081], ["Si", 0.1667, 0.8333, 0.2081], ["Si", 0.0, 0.0, 0.2081], ["Si", 0.1667, 0.3333, 0.2081], ["Si", 0.3333, 0.6667, 0.2081], ["Si", 0.3333, 0.1667, 0.2081], ["Si", 0.5, 0.5, 0.2081], ["Si", 0.6667, 0.8333, 0.2081], ["Si", 0.5, 1.0, 0.2081], ["Si", 0.6667, 0.3333, 0.2081], ["Si", 0.8333, 0.6667, 0.2081], ["Si", 0.8333, 0.1667, 0.2081], ["C", 0.1667, 0.6667, 0.2212], ["C", 0.3333, 0.0, 0.2212], ["C", 0.1667, 0.1667, 0.2212], ["C", 0.3333, 0.5, 0.2212], ["C", 0.5, 0.8333, 0.2212], ["C", 0.5, 0.3333, 0.2212], ["C", 0.6667, 0.6667, 0.2212], ["C", 0.8333, 0.0, 0.2212], ["C", 0.6667, 0.1667, 0.2212], ["C", 0.8333, 0.5, 0.2212], ["C", 0.0, 0.8333, 0.2212], ["C", 0.0, 0.3333, 0.2212], ["H", 0.1667, 0.6667, 0.2433], ["H", 0.3333, 0.0, 0.2433], ["H", 0.1667, 0.1667, 0.2433], ["H", 0.3333, 0.5, 0.2433], ["H", 0.5, 0.8333, 0.2433], ["H", 0.5, 0.3333, 0.2433], ["H", 0.6667, 0.6667, 0.2433], ["H", 0.8333, 0.0, 0.2433], ["H", 0.6667, 0.1667, 0.2433], ["H", 0.8333, 0.5, 0.2433], ["H", 0.0, 0.8333, 0.2433], ["H", 0.0, 0.3333, 0.2433], ["O", 0.1229, 0.5096, 0.8167], ["Sc", 0.6608, 0.8624, 0.7299], ["Nb", 0.1416, 0.3091, 0.8847], ["Nb", 0.9749, 0.0294, 0.6876], ["O", 0.8692, 0.6144, 0.6953], ["Nb", 0.6062, 0.9618, 0.8075], ["O", 0.1644, 0.325, 0.966], ["O", 0.4608, 0.0363, 0.8121], ["O", 0.1602, 0.4702, 0.6448], ["O", 0.605, 0.9441, 0.7717], ["O", 0.9569, 0.314, 0.8639], ["O", 0.0126, 0.9003, 0.7033], ["O", 0.1696, 0.9784, 0.6539], ["O", 0.9814, 0.4778, 0.5998], ["O", 0.462, 0.6617, 0.6458], ["O", 0.9195, 0.8049, 0.8372], ["O", 0.324, 0.1446, 0.6001], ["O", 0.4725, 0.492, 0.5998], ["O", 0.7774, 0.3218, 0.9204], ["Nb", 0.716, 0.5922, 0.7676], ["O", 0.1919, 0.7629, 0.7049], ["O", 0.5005, 0.5295, 0.9642], ["O", 0.0187, 0.653, 0.9235], ["O", 0.3508, 0.8634, 0.6464], ["Nb", 0.8203, 0.9521, 0.9036], ["O", 0.9725, 0.9885, 0.6], ["Nb", 0.3379, 0.484, 0.6271], ["Nb", 0.9853, 0.3427, 0.6285], ["O", 0.8789, 0.4985, 0.8284], ["O", 0.1682, 0.1839, 0.6907], ["O", 0.0155, 0.5018, 0.9666], ["O", 0.729, 0.2036, 0.8153], ["Nb", 0.4867, 0.8338, 0.6282], ["O", 0.873, 0.895, 0.6558], ["O", 0.682, 0.3596, 0.601], ["O", 0.3827, 0.2056, 0.798], ["Nb", 0.5039, 0.682, 0.9418], ["Nb", 0.048, 0.8512, 0.939], ["O", 0.6399, 0.8282, 0.966], ["O", 0.6629, 0.7266, 0.7619], ["O", 0.96, 0.1638, 0.6483], ["Sc", 0.0527, 0.7712, 0.6771], ["O", 0.8475, 0.6581, 0.9658], ["Nb", 0.3556, 0.2162, 0.6764], ["Nb", 0.2774, 0.6331, 0.8409], ["O", 0.6802, 0.5306, 0.6535], ["O", 0.3374, 0.3459, 0.6492], ["Nb", 0.9381, 0.3398, 0.8282], ["O", 0.8334, 0.959, 0.8669], ["Nb", 0.6918, 0.1543, 0.9429], ["O", 0.6855, 0.3388, 0.9662], ["O", 0.1667, 0.3531, 0.6001], ["O", 0.6323, 0.4513, 0.7958], ["Nb", 0.8035, 0.4995, 0.9368], ["Nb", 0.3366, 0.9149, 0.7222], ["Nb", 0.8399, 0.9893, 0.6267], ["O", 0.3438, 0.6742, 0.9195], ["Sc", 0.1893, 0.1874, 0.9418], ["O", 0.2086, 0.7068, 0.8638], ["Nb", 0.8076, 0.518, 0.6279], ["O", 0.4445, 0.1629, 0.6495], ["O", 0.3232, 0.6568, 0.9675], ["O", 0.8407, 0.0242, 0.7127], ["O", 0.4986, 0.369, 0.6958], ["O", 0.1761, 0.8504, 0.6001], ["O", 0.8921, 0.833, 0.9165], ["O", 0.6929, 0.0291, 0.9171], ["O", 0.2672, 0.4767, 0.8628], ["O", 0.2828, 0.9486, 0.76], ["O", 0.3515, 0.6705, 0.6001], ["Nb", 0.6803, 0.5594, 0.6935], ["O", 0.6525, 0.7097, 0.7034], ["O", 0.0924, 0.4285, 0.9139], ["O", 0.9806, 0.6529, 0.6435], ["O", 0.6614, 0.9664, 0.6444], ["O", 0.6236, 0.7559, 0.9127], ["O", 0.8462, 0.3641, 0.6458], ["O", 0.5492, 0.2938, 0.8491], ["O", 0.1649, 0.8209, 0.9669], ["O", 0.4781, 0.9793, 0.6005], ["O", 0.8341, 0.171, 0.9668], ["O", 0.9898, 0.2052, 0.8152], ["O", 0.4935, 0.8893, 0.7201], ["Nb", 0.9769, 0.6952, 0.8182], ["Nb", 0.574, 0.2689, 0.8155], ["O", 0.6681, 0.8522, 0.6002], ["O", 0.7759, 0.9546, 0.8159], ["O", 0.1845, 0.9992, 0.9213], ["O", 0.6838, 0.5209, 0.9174], ["Nb", 0.9688, 0.0255, 0.8314], ["Nb", 0.2752, 0.0041, 0.7957], ["Nb", 0.2988, 0.9971, 0.6265], ["O", 0.4592, 0.7813, 0.8239], ["O", 0.1022, 0.0127, 0.8062], ["O", 0.2768, 0.3175, 0.9077], ["O", 0.8257, 0.6537, 0.5997], ["Nb", 0.1554, 0.5837, 0.9355], ["O", 0.18, 0.8076, 0.814], ["O", 0.8545, 0.1673, 0.6008], ["O", 0.9929, 0.13, 0.9111], ["O", 0.525, 0.0308, 0.9656], ["O", 0.9135, 0.6871, 0.7817], ["O", 0.3632, 0.0733, 0.7034], ["O", 0.1023, 0.1543, 0.8586], ["O", 0.3328, 0.1794, 0.9659], ["O", 0.6882, 0.5006, 0.7355], ["O", 0.021, 0.9889, 0.9652]]}, "definitions": "The barrier for holes is the channel's valence edge less the insulator's, and that for electrons is the insulator's conduction edge less the channel's. By our own rule, the glass's valence edge passes over one filled level for every 20 anions, which in oxides usually puts it 0.2 to 0.7 eV under the highest, and with nitrogen can put it further. Its conduction edge passes over up to as many empty levels that are spread over fewer than ten atoms.", "run_times": ["r²SCAN and HSE06 on the channel's crystal (8 atoms): 8 s on 16 vCPUs (Intel Xeon).", "melt, quench and vibrations of the glass with PET-MAD, 6 runs (102 atoms): 826 to 1,678 s each on 4 vCPUs (AMD EPYC, Intel Xeon).", "r²SCAN relaxation of the glass in the DFT code, 6 runs (102 atoms): 285 to 1,384 s each on 16 vCPUs (AMD EPYC, Intel Xeon).", "levels of the glass in the DFT code, once with HSE06 and twice with dielectric-dependent PBE0, 6 runs (102 atoms): 397 to 755 s each on 16 vCPUs (AMD EPYC, Intel Xeon).", "melt and quench of the insulator on the channel with PET-MAD, 10 runs (275 atoms): 909 to 4,362 s each on 16 vCPUs (AMD EPYC, Intel Xeon).", "r²SCAN relaxation of the stack in the DFT code, 10 runs (371 atoms): 316 to 991 s each on 16 vCPUs (Intel Xeon)."]}